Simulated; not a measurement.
{"material": "amorphous SiO₂/largely crystalline HfO₂ with an oxide layer of 75% Ba and 25% Cs", "family": "dipole layers between amorphous silica and largely crystalline hafnia", "design": {"dopant": "Ba", "codopant": "Cs", "share": 25}, "added_cations_1e14_per_cm2": {"Ba": 5.44, "Cs": 1.81}, "method": "Learned potentials made this structure. NEP89 quenched the two films, and PET-MAD relaxed them, and then, with every mass set to 25 u, melted the middle of the stack at 5000 K, held it at 3200 K for 4.5 ps, cooled it to 1400 K in 9 ps and then to 100 K, and relaxed it. r²SCAN at 500 eV (PAW, Γ point, dipole correction) then relaxed it for up to 12 steps, towards 0.12 eV/Å. Atoms tagged 0 stayed where the potentials put them, and those tagged 2 moved as one body. The undoped stacks' and crystalline oxides' values were calculated beforehand in the DFT code, with the same PAW files. A threshold shift is the vacuum step of a blank, which is the same stack with a layer of HfO₂, less this stack's.", "check_against_measurements": "This method missed its check: for six elements, differences between mean shifts were 0.32 V off, where 0.25 was allowed and predicting no change gives 0.44. That supports a large change's direction, and not its size. The other quantities are unchecked. No measured shift was compared for Ba. No measured shift was compared for Cs.", "limits": "There is no silicon channel, gate metal or fixed charge, and the layer was put at the interface by hand. The potentials have no explicit long-range electrostatics. PET-MAD's energies favour large dipoles more than r²SCAN's do, so it probably exaggerates differences between layers. The slab's free faces can set its gap. The melt's height is fixed by an assumed volume for each oxide, which the added thickness mostly repeats.", "note": "This is one small glass. Its step scatters from glass to glass by 0.6 to 1.2 V, depending on the layer, so only the mean of many is a prediction. A state's shares are as the DFT code divides it among the atoms, and another division would give other shares.", "zero_of_the_shifts": "The blank only adds HfO₂ to HfO₂, which should shift nothing, yet its vacuum step lies 0.26 ± 0.05 V from that of the stack with no layer, for an unknown cause. So the zero of these shifts is unsure by about that much, and those from the blank were mostly more negative than the measured ones.", "threshold_shift_of_all_cells_V": {"mean": -1.542, "standard_error": 0.089, "cells": 127, "mean_from_the_stack_with_no_layer": -1.273}, "r2SCAN": {"vacuum_step_hafnia_less_silica_eV": 0.855, "slab_gap_eV": 3.459, "highest_filled_state_shares": {"O": 0.95, "Si": 0.0, "Hf": 0.04, "Cs": 0.0, "Ba": 0.01}, "lowest_empty_state_shares": {"O": 0.69, "Si": 0.27, "Hf": 0.0, "Cs": 0.02, "Ba": 0.01}, "threshold_shift_V": -2.545, "largest_force_left_eV_per_angstrom": 0.098, "dopants": {"Ba": {"effective_coordination_number": 5.53, "oxygen_bond_angstrom": 2.676, "share_of_its_oxygens_on_Si": 0.13, "share_of_its_oxygens_on_Hf": 0.91}, "Cs": {"effective_coordination_number": 6.42, "oxygen_bond_angstrom": 3.063, "share_of_its_oxygens_on_Si": 0.86, "share_of_its_oxygens_on_Hf": 0.29}}, "Si_O_Si_bridges": 46, "oxygens_on_one_Si": 4, "O_O_bonds": 0}, "structure_from_the_learned_potentials": {"cell_angstrom": [10.5, 10.5, 30.0], "elements": "O O O O O O O O O Si O O Si Si O Si Si Si O O O O O O O Si O O O O O Si O O O O O O O O O O Si Si Si O Si O O O Si O O O Si Si O O Si Si Si O Si O Si Si O O Si O Si Si O Hf O O O O O O O Hf Hf O O O Hf Hf O Hf O O O Hf Hf O Hf O O O Hf O O O O O O Hf O O O O Hf O O Hf O Hf Hf O O O O Hf O Hf O O O O O Hf O Hf Hf O Hf Hf O Hf O Hf O O O Cs Cs Ba O Ba Ba O Ba O O Ba O O Ba", "tags": "100100010010101110101101110110001101111000110010000000101110111110110000222121121221112121122211111112121211212221111122122112111222221221222122111111111111111", "positions_angstrom": [[2.443, 2.306, 10.504], [7.977, 2.748, 6.943], [0.426, 9.484, 7.525], [4.128, 0.569, 9.724], [2.584, 2.646, 5.815], [4.185, 0.449, 6.276], [9.515, 9.741, 5.338], [1.505, 5.404, 9.926], [2.039, 4.202, 7.842], [7.746, 1.691, 8.138], [0.53, 9.596, 12.215], [6.371, 1.012, 7.681], [3.256, 1.803, 9.169], [0.568, 9.525, 5.899], [5.962, 4.288, 13.287], [5.072, 4.332, 9.267], [1.516, 5.891, 11.519], [9.56, 9.828, 8.313], [6.5, 10.269, 10.401], [1.297, 8.131, 5.401], [8.482, 6.149, 10.212], [4.354, 2.953, 8.686], [8.597, 4.931, 5.701], [8.711, 8.322, 11.884], [7.597, 2.074, 9.722], [2.639, 1.917, 12.124], [0.085, 3.268, 6.313], [7.767, 6.08, 12.702], [5.135, 6.776, 12.477], [8.351, 9.051, 7.557], [9.152, 0.88, 8.143], [5.559, 10.349, 6.934], [4.015, 2.602, 12.706], [10.448, 6.357, 11.853], [2.138, 6.81, 7.577], [4.556, 8.628, 10.728], [9.816, 9.466, 9.846], [6.48, 1.993, 12.023], [1.928, 4.886, 12.669], [9.245, 4.48, 8.285], [2.243, 1.184, 7.968], [7.773, 6.522, 7.652], [8.863, 6.71, 11.697], [3.93, 7.717, 11.925], [9.147, 3.828, 6.777], [1.614, 5.299, 5.518], [5.406, 3.244, 12.2], [8.038, 7.598, 5.316], [1.598, 0.23, 5.566], [6.657, 4.666, 8.912], [1.607, 3.85, 6.323], [4.051, 5.562, 8.835], [10.165, 6.702, 6.681], [6.602, 9.758, 5.795], [7.286, 1.053, 10.974], [1.216, 6.734, 6.242], [1.438, 2.315, 13.085], [6.176, 6.364, 14.896], [5.076, 9.774, 9.738], [2.69, 1.112, 6.398], [6.251, 5.923, 13.399], [1.613, 10.039, 14.554], [9.613, 9.592, 11.44], [2.638, 7.029, 11.273], [1.998, 9.731, 13.06], [8.066, 5.465, 8.833], [5.124, 4.09, 10.862], [8.676, 0.466, 11.676], [8.619, 6.443, 6.28], [5.19, 9.317, 8.166], [2.451, 5.576, 8.59], [8.099, 9.102, 5.946], [5.485, 3.97, 22.867], [4.015, 7.47, 24.254], [2.72, 2.224, 24.629], [8.884, 6.201, 20.029], [5.162, 9.22, 24.68], [3.99, 5.156, 20.307], [2.834, 0.318, 12.181], [8.015, 3.972, 22.677], [2.468, 7.316, 18.816], [6.602, 5.72, 23.158], [1.351, 2.223, 23.154], [3.792, 2.477, 20.233], [6.647, 5.43, 21.059], [10.28, 8.831, 17.354], [1.352, 9.222, 23.152], [1.997, 3.92, 14.61], [10.413, 2.22, 24.681], [2.912, 0.424, 20.461], [1.638, 9.442, 21.068], [2.721, 9.225, 24.627], [2.719, 5.726, 24.628], [4.015, 0.47, 24.257], [8.611, 4.252, 20.559], [6.925, 0.452, 18.719], [2.193, 4.007, 20.456], [9.025, 2.198, 20.79], [2.196, 3.816, 18.466], [7.56, 8.388, 18.584], [3.343, 2.305, 17.844], [2.765, 7.472, 22.67], [4.115, 9.277, 20.354], [5.16, 5.72, 24.68], [0.221, 3.794, 15.311], [7.97, 5.723, 24.634], [6.437, 2.208, 21.065], [7.732, 0.642, 20.582], [0.235, 3.973, 22.868], [6.908, 9.246, 21.029], [0.236, 7.472, 22.867], [10.414, 9.222, 24.68], [9.266, 7.472, 24.26], [1.419, 2.136, 21.054], [2.849, 2.486, 15.93], [5.462, 3.733, 20.047], [2.473, 5.458, 15.699], [5.472, 9.38, 18.735], [4.014, 3.969, 24.258], [8.015, 0.472, 22.675], [9.445, 10.438, 19.714], [7.972, 2.224, 24.635], [8.017, 7.471, 22.676], [8.718, 9.937, 17.706], [1.607, 5.858, 21.052], [6.603, 2.222, 23.16], [5.356, 7.294, 19.532], [4.854, 8.676, 17.07], [1.754, 0.916, 18.794], [2.765, 0.472, 22.671], [5.487, 0.472, 22.868], [9.268, 0.47, 24.258], [0.236, 0.472, 22.864], [1.35, 5.723, 23.154], [3.437, 7.202, 20.462], [5.162, 2.221, 24.684], [6.603, 9.221, 23.157], [10.485, 1.8, 19.415], [5.489, 7.471, 22.867], [9.265, 3.971, 24.261], [7.971, 9.224, 24.632], [7.218, 7.316, 20.317], [2.763, 3.972, 22.673], [10.412, 5.722, 24.682], [9.61, 1.558, 17.643], [10.143, 3.213, 10.908], [6.046, 9.383, 14.423], [7.214, 2.472, 16.953], [4.156, 0.483, 18.406], [10.289, 1.236, 15.047], [4.633, 6.085, 16.967], [5.023, 3.42, 18.042], [0.106, 7.998, 19.853], [10.439, 3.906, 19.629], [3.179, 8.563, 13.106], [2.315, 9.33, 16.929], [7.367, 3.848, 19.114], [8.045, 0.127, 15.997], [0.472, 5.378, 17.32]]}, "structure_after_r2SCAN": {"cell_angstrom": [10.5, 10.5, 30.0], "elements": "O O O O O O O O O Si O O Si Si O Si Si Si O O O O O O O Si O O O O O Si O O O O O O O O O O Si Si Si O Si O O O Si O O O Si Si O O Si Si Si O Si O Si Si O O Si O Si Si O Hf O O O O O O O Hf Hf O O O Hf Hf O Hf O O O Hf Hf O Hf O O O Hf O O O O O O Hf O O O O Hf O O Hf O Hf Hf O O O O Hf O Hf O O O O O Hf O Hf Hf O Hf Hf O Hf O Hf O O O Cs Cs Ba O Ba Ba O Ba O O Ba O O Ba", "tags": "100100010010101110101101110110001101111000110010000000101110111110110000222121121221112121122211111112121211212221111122122112111222221221222122111111111111111", "positions_angstrom": [[2.456, 2.427, 10.426], [7.977, 2.748, 6.943], [0.426, 9.484, 7.525], [4.144, 0.616, 9.692], [2.584, 2.646, 5.815], [4.185, 0.449, 6.276], [9.515, 9.741, 5.338], [1.433, 5.521, 9.855], [2.039, 4.202, 7.842], [7.746, 1.691, 8.138], [0.492, 9.539, 12.132], [6.371, 1.012, 7.681], [3.266, 1.844, 9.143], [0.568, 9.525, 5.899], [5.908, 4.347, 13.284], [5.078, 4.335, 9.256], [1.475, 6.077, 11.408], [9.56, 9.828, 8.313], [6.513, 10.333, 10.372], [1.297, 8.131, 5.401], [8.463, 6.172, 10.2], [4.382, 2.97, 8.631], [8.597, 4.931, 5.701], [8.614, 8.372, 11.861], [7.606, 2.12, 9.702], [2.612, 2.02, 12.053], [0.085, 3.268, 6.313], [7.693, 6.123, 12.667], [5.034, 6.822, 12.49], [8.351, 9.051, 7.557], [9.152, 0.88, 8.143], [5.559, 10.349, 6.934], [4.048, 2.558, 12.628], [10.408, 6.466, 11.82], [2.138, 6.81, 7.577], [4.596, 8.698, 10.753], [9.776, 9.424, 9.828], [6.542, 2.073, 12.018], [2.015, 5.048, 12.459], [9.245, 4.48, 8.285], [2.243, 1.184, 7.968], [7.773, 6.522, 7.652], [8.803, 6.765, 11.687], [3.875, 7.816, 11.918], [9.147, 3.828, 6.777], [1.614, 5.299, 5.518], [5.41, 3.278, 12.19], [8.038, 7.598, 5.316], [1.598, 0.23, 5.566], [6.657, 4.666, 8.912], [1.607, 3.85, 6.323], [4.051, 5.562, 8.835], [10.165, 6.702, 6.681], [6.602, 9.758, 5.795], [7.3, 1.109, 10.961], [1.216, 6.734, 6.242], [1.421, 2.529, 12.955], [6.154, 6.41, 14.901], [5.085, 9.821, 9.732], [2.69, 1.112, 6.398], [6.182, 5.992, 13.394], [1.48, 10.304, 14.392], [9.569, 9.602, 11.416], [2.581, 7.23, 11.156], [1.921, 9.84, 12.973], [8.066, 5.465, 8.833], [5.133, 4.107, 10.843], [8.69, 0.509, 11.634], [8.619, 6.443, 6.28], [5.19, 9.317, 8.166], [2.451, 5.576, 8.59], [8.099, 9.102, 5.946], [5.054, 4.94, 22.472], [3.585, 8.441, 23.859], [2.289, 3.194, 24.234], [8.557, 7.166, 19.761], [4.731, 10.19, 24.285], [3.622, 6.097, 19.898], [2.687, 0.41, 12.02], [7.584, 4.942, 22.282], [2.158, 8.178, 18.401], [6.171, 6.69, 22.763], [0.92, 3.193, 22.759], [3.416, 3.447, 19.885], [6.27, 6.369, 20.667], [9.959, 10.02, 16.887], [0.922, 10.192, 22.757], [1.84, 4.329, 14.415], [9.983, 3.19, 24.286], [2.536, 1.338, 20.146], [1.18, 10.419, 20.658], [2.29, 10.195, 24.232], [2.288, 6.696, 24.233], [3.585, 1.44, 23.862], [8.262, 5.201, 20.189], [6.566, 1.404, 18.348], [1.815, 4.963, 20.068], [8.664, 3.164, 20.426], [1.882, 4.732, 18.067], [7.272, 9.318, 18.266], [3.049, 3.164, 17.621], [2.335, 8.442, 22.275], [3.681, 10.14, 20.035], [4.73, 6.69, 24.284], [0.003, 4.281, 14.902], [7.539, 6.693, 24.238], [6.07, 3.172, 20.674], [7.37, 1.615, 20.21], [-0.196, 4.943, 22.473], [6.463, 10.232, 20.616], [-0.194, 8.443, 22.472], [9.983, 10.192, 24.285], [8.836, 8.442, 23.865], [1.029, 3.105, 20.668], [2.613, 2.93, 15.695], [5.128, 4.691, 19.688], [2.251, 5.954, 15.367], [5.165, 10.289, 18.491], [3.584, 4.94, 23.863], [7.585, 1.442, 22.28], [9.077, 11.389, 19.365], [7.541, 3.194, 24.239], [7.586, 8.441, 22.28], [8.308, 10.937, 17.364], [1.228, 6.824, 20.646], [6.172, 3.192, 22.764], [5.023, 8.227, 19.215], [4.612, 9.575, 16.79], [1.411, 1.862, 18.45], [2.334, 1.442, 22.276], [5.057, 1.442, 22.472], [8.837, 1.44, 23.863], [-0.194, 1.442, 22.468], [0.92, 6.694, 22.759], [3.059, 8.106, 20.111], [4.731, 3.191, 24.289], [6.173, 10.192, 22.762], [10.115, 2.725, 19.06], [5.059, 8.441, 22.471], [8.835, 4.941, 23.866], [7.54, 10.194, 24.237], [6.887, 8.258, 20.007], [2.332, 4.942, 22.278], [9.982, 6.692, 24.287], [9.204, 2.515, 17.292], [10.066, 3.357, 11.032], [6.035, 9.688, 14.3], [6.874, 3.503, 16.469], [3.847, 1.383, 18.249], [10.134, 1.651, 14.894], [4.199, 6.911, 16.797], [4.693, 4.336, 17.696], [-0.238, 8.924, 19.35], [10.078, 4.847, 19.197], [3.127, 8.69, 13.074], [2.12, 10.274, 16.798], [7.029, 4.823, 18.728], [7.672, 1.031, 15.6], [0.117, 6.06, 16.828]]}, "run_times": ["melt and quench of 2 cells with the learned potential PET-MAD, 64 runs (159 atoms): 1,975 to 6,452 s each on 4 vCPUs (AMD EPYC, Intel Xeon).", "r²SCAN relaxation, 127 runs (159 atoms): 155 to 1,009 s each on 16 vCPUs (AMD EPYC, Intel Xeon).", "HSE06 single point, 4 runs (159 atoms): 439 to 896 s each on 16 vCPUs (AMD EPYC, Intel Xeon).", "r²SCAN relaxation (159 atoms): 468 s on 16 vCPUs (AMD EPYC)."]}